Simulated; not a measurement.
{"molecule": "CoBr(CO)2", "what": "The cross section and rate for the ionisation of bromodicarbonylcobalt by electrons, with its polarisability, in the gas", "formula": "C2BrCoO2", "ligands": {"CO": "carbonyl"}, "about": "Each species is calculated as one molecule in vacuum, in its lowest form found. Molecules are chosen to fill series, and some have never been made.", "series": ["The ions of MBr(CO)2, in the gas", "The ions of Co(CO)2X, in the gas", "The ions of CoBr(CO)ₙ, in the gas"], "method": {"structure": "The lowest form found of the neutral, a triplet, from starts that the learned potential OrbMol-v2 proposed. It was relaxed in ωB97X-D3(BJ), in PySCF.", "cross_section": "The binary-encounter-Bethe (BEB) model of Kim and Rudd (Phys. Rev. A 50, 3954), a formula with no fitted constant, on the binding and kinetic energies of Hartree–Fock orbitals from PySCF 2.15.1. Those are in def2-TZVP. The level with the largest share (54%) of the orbital that ωB97X-D3(BJ)'s ion lacks is moved to ωB97M-V's vertical ionisation energy, as is any that lies above that, and the others keep Hartree–Fock's energies, which are often too deep. The rates depend strongly on those levels, so they're rougher than the peak. It's the total over all the ions that a collision gives, but leaves out excitation followed by autoionisation. Orbitals of like energies are listed together. Atoms beyond Ne have that basis uncontracted, and SBKJC core potentials, after Huo and Kim (Chem. Phys. Lett. 319, 576). Ionisation from those cores is left out.", "on_G₀W₀'s_levels": "The same sum, on ωB97X-D3(BJ)'s orbitals in that basis, with their binding energies from PySCF's G₀W₀ (density-fitted, by analytic continuation), and with no level moved. Each estimates a band of the photoelectron spectrum, without spin–orbit coupling, though beyond about 20 eV a real band often breaks up into satellites. Levels that DFT puts deeper than 40 eV only keep DFT's energies, and are marked so. A level's make-up is Löwdin's, in the free atoms' orbitals. Each spin has levels of its own, which only roughly stand for the ion's multiplets.", "dipole_and_polarisability": "ωB97M-V without its VV10 term, in PySCF, with all electrons in x2c-TZVPPall and diffuse functions. The polarisability is the electronic part alone, from the dipole in small static fields."}, "checks_against_measurements": ["On 1 measured peak cross section of a transition metal's compound, BEB on Hartree–Fock's levels is off by 0.30 Å² (2.0%), but that is too few to judge. BEB on G₀W₀'s levels is off by 9.7%.", "The rates, and the cross sections away from the peak, aren't checked.", "On 23 measured first photoelectron bands of transition metals' compounds (mostly closed shells), G₀W₀ is off by a mean of 0.25 eV (2.6%) and at most 0.7 eV, which passes the limit of 5% that was set beforehand. Their deeper levels aren't checked.", "On 16 measured polarisabilities (of hydrides, halides, three metallocenes and OsO4), ωB97M-V is off by a mean of 0.31 Å³ (3.6%), which passes the limit of 6% that was set beforehand, as do its trends. It had no case like this one, so this counts as unchecked."], "vertical_ionisation_energy_eV": {"ωB97M-V": 8.87, "PBE0-D3(BJ)": 8.88, "r²SCAN-D4": 9.0, "B2GP-PLYP-D3(BJ)": 9.38, "CCSD(T)": 8.92}, "Hartree–Fock_orbitals_[binding_eV,kinetic_eV,electrons]": [[7.9, 68.4, 1, "moved to the ionisation energy"], [10.2, 27.0, 1, "moved to the ionisation energy"], [10.3, 24.9, 1], [10.4, 17.6, 1], [10.4, 21.2, 1], [11.3, 26.8, 1], [11.8, 23.8, 1], [14.5, 192.3, 2], [15.2, 103.9, 1], [17.2, 112.3, 1], [17.2, 158.7, 2], [17.7, 57.2, 1], [17.7, 105.6, 1], [17.8, 51.3, 1], [18.3, 55.9, 2], [18.3, 106.8, 2], [19.0, 55.0, 2], [19.2, 174.7, 1], [19.4, 47.3, 1], [20.0, 123.4, 1], [20.9, 148.5, 1], [22.8, 85.4, 1], [22.9, 69.6, 3], [26.5, 13.7, 1], [26.6, 15.7, 1], [42.1, 78.3, 4], [77.6, 113.5, 3], [86.7, 116.1, 3], [121.5, 60.0, 1], [129.1, 60.9, 1], [310.2, 436.1, 4], [563.0, 794.4, 4]], "BEB_cross_section_Å²": {"10 eV": 0.169, "12 eV": 0.893, "15 eV": 2.26, "20 eV": 4.29, "30 eV": 7.69, "50 eV": 10.7, "70 eV": 11.6, "100 eV": 11.6, "200 eV": 9.77, "500 eV": 6.15, "1000 eV": 3.86}, "its_peak": {"eV": 83, "Å²": 11.7}, "BEB_rate_coefficient_for_Maxwellian_electrons_m³_per_s": {"kT = 2 eV": {"value": 4.3e-16, "with_the_methods'_highest_and_lowest_ionisation_energies": [3.7e-16, 4.3e-16]}, "kT = 3 eV": {"value": 3e-15, "with_the_methods'_highest_and_lowest_ionisation_energies": [2.7e-15, 3e-15]}, "kT = 5 eV": {"value": 1.7e-14, "with_the_methods'_highest_and_lowest_ionisation_energies": [1.6e-14, 1.7e-14]}, "kT = 10 eV": {"value": 8.1e-14, "with_the_methods'_highest_and_lowest_ionisation_energies": [7.9e-14, 8.1e-14]}}, "on_G₀W₀'s_levels": {"G₀W₀_levels_[binding_eV,kinetic_eV,electrons,make-up]": [[9.0, 63.3, 2, "76% Br 4p"], [9.0, 103.9, 1, "44% Co 3d, 32% Br 4p"], [9.4, 190.4, 1, "93% Co 3d"], [9.5, 37.6, 1, "89% Br 4p"], [9.8, 20.9, 1, "94% Br 4p"], [9.9, 63.7, 1, "63% Br 4p, 20% Co 3d"], [10.0, 139.2, 1, "69% Co 3d, 26% Br 4p"], [10.9, 133.5, 1, "50% Co 3d, 20% Br 4p"], [10.9, 202.6, 1, "95% Co 3d"], [11.0, 78.5, 1, "57% Br 4p, 36% Co 3d"], [11.2, 178.1, 2, "83% Co 3d"], [11.8, 171.4, 1, "79% Co 3d"], [15.8, 56.4, 1, "40% C 2s, 28% C 2p"], [16.2, 89.2, 1, "30% Co 3d, 24% C 2s"], [17.2, 55.1, 7, "59% O 2p, 28% C 2p"], [17.3, 55.1, 3, "59% O 2p, 30% C 2p"], [20.2, 69.7, 4, "51% O 2p, 21% C 2s"], [22.5, 14.3, 2, "94% Br 4s"], [36.3, 79.6, 4, "57% O 2s"], [67.9, 113.6, 3, "99% Co 3p", "DFT's"], [70.9, 114.9, 3, "99% Co 3p", "DFT's"], [106.0, 59.9, 1, "98% Co 3s", "DFT's"], [108.9, 60.3, 1, "98% Co 3s", "DFT's"], [284.0, 435.4, 4, "99% C 1s", "DFT's"], [526.5, 793.7, 4, "100% O 1s", "DFT's"]], "BEB_cross_section_Å²": {"10 eV": 0.208, "12 eV": 1.08, "15 eV": 2.47, "20 eV": 4.73, "30 eV": 8.62, "50 eV": 12.2, "70 eV": 13.3, "100 eV": 13.5, "200 eV": 11.6, "500 eV": 7.4, "1000 eV": 4.66}, "its_peak": {"eV": 89, "Å²": 13.5}, "BEB_rate_coefficient_for_Maxwellian_electrons_m³_per_s": {"kT = 2 eV": 4.9e-16, "kT = 3 eV": 3.4e-15, "kT = 5 eV": 1.9e-14, "kT = 10 eV": 9.1e-14}, "agreement": "Its first level, at 8.96 eV, is 1% above ωB97M-V's vertical ionisation energy without its spin–orbit shift. Its peak is 16% above that on Hartree–Fock's levels, and its rate at kT = 3 eV is 13% above theirs."}, "in_ωB97M-V": {"dipole_moment_D": 4.45, "mean_polarisability_Å³": 12.1}, "atoms_in_ωB97X-D3(BJ)_Å": "Co 0.000 0.000 0.000; Br -0.746 0.697 -2.040; C -0.956 -0.084 1.638; O -1.552 -0.122 2.596; C 1.715 -0.636 0.508; O 2.743 -1.011 0.784", "run_times": ["ωB97X-D3(BJ) relaxations of a neutral species, with its vibrations, and its single points in four functionals and with spin–orbit coupling, and its ions at that structure, its Hartree–Fock orbitals and its dipole in small fields, in PySCF (6 atoms): 1,996 s on 4 vCPUs (AMD EPYC).", "ωB97X-D3(BJ) single points of a neutral and its cation, with the neutral's Hartree–Fock orbitals and G0W0 levels, in PySCF (6 atoms): 204 s on 4 vCPUs (Intel Xeon)."]}